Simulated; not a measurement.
{"formula": "La2Ga", "space_group": "Pnma", "property": "orbital make-up of the electronic states", "method": {"name": "r²SCAN, with Löwdin's projections of the states", "program": "our DFT code", "known_error": "In our tests on 61 crystals, our DFT code and VASP agreed within 0.05 eV on a centre and 1 point on a share nine times in ten, but another choice of orbitals often changes a share by 10 to 60% of itself, and typically moves a centre by 0.1 eV, or by 0.3 for an early metal's d and 0.7 for a metal's p."}, "notes": ["Our DFT code projects the states on free atoms' orbitals, made orthogonal by Löwdin's method, and our own script averages over energy, so counts and shares are approximate.", "A shell's centre is the mean energy of the middle 80% of its filled states, over all its element's atoms, and its marks are the means around their 10% and 90% points. Its count includes its share of the bonds, so a formally empty shell has one too.", "Energies are from the Fermi level, and states are counted down to −12 eV, or −17 for La 5d, Ga 4s and Ga 4p. A shell may have gaps between its marks, so its centre is a mean and needn't be a level. Weight in a distant band can pull a mark far out, and the centre too.", "Densities of states are of both spins, and are converged to about 5%, except beside narrow peaks and in dips. Those at the Fermi level are averaged over about 0.1 eV, so beside a steep edge they take in its tail.", "The rest of the states lies in shells that aren't named, such as most elements' outer s, or in no orbital, as between the atoms. Most metals' empty p shells aren't projected on, so their neighbours' counts and shares take in part of that weight.", "The d shell of La is wide enough to take in part of the neighbours' states, so its weight in the filled states and at the Fermi level can be too high.", "The f shell of La is empty in the free atom, so its count is mixed in from other states, and its weight in the filled states and at the Fermi level depends much on the projection."], "caution": "The crystal's structure or ground state is in some doubt; see the notes after the results.", "values": {"filled_shells": {"La 5d": {"electrons_per_atom": 2.2, "centre_eV": -1.49, "lower_mark_eV": -4.6, "upper_mark_eV": -0.3}, "La 4f": {"electrons_per_atom": 0.1, "centre_eV": -0.93, "lower_mark_eV": -2.9, "upper_mark_eV": -0.2}, "Ga 4s": {"electrons_per_atom": 1.2, "centre_eV": -5.88, "lower_mark_eV": -6.2, "upper_mark_eV": -5.2}, "Ga 4p": {"electrons_per_atom": 2.1, "centre_eV": -1.43, "lower_mark_eV": -2.3, "upper_mark_eV": -0.5}}, "states_at_the_fermi_level_per_eV_per_atom": 0.62, "mean_states_per_eV_per_atom_in_ranges_from_the_fermi_level": {"−1.5 to 0 eV": 0.91, "−0.3 to 0 eV": 0.8, "0 to 0.3 eV": 0.87, "0 to 1.5 eV": 1.36}, "shares_at_the_fermi_level_percent": {"La 5d": 70, "Ga 4p": 13, "La 4f": 9, "Ga 4s": 1, "the rest": 6}, "states_at_the_fermi_level_per_eV_per_atom_of_its_element": {"La 5d": 0.65, "La 4f": 0.087, "Ga 4s": 0.027, "Ga 4p": 0.25}}, "structure": {"cell": {"a": 6.806, "b": 5.276, "c": 9.876}, "sites": [["La", "4c", 0.0047, 0.25, 0.1886], ["La", "4c", 0.2065, 0.25, 0.5812], ["Ga", "4c", 0.2256, 0.25, 0.8992]], "relaxed_in": "r²SCAN", "starting_structure": "a calculated one from the Alexandria database"}, "ground_state": {"method": "r²SCAN", "program": "our DFT code", "energy_above_hull_meV_per_atom": 4, "magnetic_order": "none"}, "notes_on_the_results": {"notes": ["Within 1.5 eV of the Fermi level the density of states, per eV and atom and averaged over about 0.1 eV, is highest (2.29) at the upper end of that range. Within 1.5 eV of the Fermi level it is lowest (0.49) at −0.50 eV.", "The remaining notes are on the crystal's structure and ground state.", "Learned potentials relaxed some other structures of this formula and put them higher, and DFT didn't calculate them, so one may still be lower."]}, "run_times": {"this_property": ["Our DFT code, r²SCAN single point with density of states (12 atoms, 140 k-points, 910-point k-mesh for the density of states): 46 s on 16 vCPUs (AMD EPYC)."]}}